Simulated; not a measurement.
{"formula": "Ni3Si", "space_group": "Pm-3m", "property": "lattice thermal conductivity", "of": {"temperature_K": 300}, "method": {"name": "the phonons' Boltzmann equation with three-phonon, four-phonon and isotope scattering but none by electrons, and wave-like tunnelling between branches, on forces from r²SCAN", "program": "The DFT code, phono3py 4.13 and FourPhonon 1.3, with our own scripts for the force constants", "known_error": "In our test on six metals, against the lattice's part in published calculations that have the electrons' scattering, three came within 15% and three were about 2 to 4 times too high, and four carbides and nitrides that we checked for their high values were 4 to 9 times too high."}, "notes": ["The conductivity is a mean over directions, for the perfect lattice as it is at 0 K, whether or not that survives to this temperature.", "The force constants were fitted to the forces in 72 randomly displaced supercells, without the long-range forces of Born charges, which need a gap.", "In r²SCAN the crystal has no gap, or one of under 0.1 eV. Heat that electrons carry, which is most of a good metal's, is left out, and so is their scattering of phonons. In our test, InAs, InSb and black phosphorus, whose calculated gaps are under 0.1 eV, came within 13% of their measured conductivities. Cu, TiC and θ-TaN came within 15% of the lattice's part in published calculations that have that scattering, but W was 4 times as high. Al was about 2 to 3.5 times as high as published even without it.", "The strongest bonds set the cubic forces' share, which says little of a loosely held atom.", "The carriers' medians are weighted by the heat that each mode carries, and that of the free path needn't be the product of the other two. These medians follow whichever modes still carry the heat, so more scattering can raise them.", "Branches are counted from the lowest at each wavevector.", "The phonons' mesh has 3,375 wavevectors, and a listed mode's share of the heat is that of all its equivalent wavevectors together. The modes nearest Γ also stand for the longer waves that the mesh misses, so their shares, and those of the lowest frequencies, depend on the mesh.", "Tunnelling between branches is in the conductivity, and is left out of the shares of the heat and of the medians. Tunnelling isn't calculated again for any figure in grains, with one isotope or without four-phonon scattering.", "The grains' walls are taken to scatter every phonon.", "The heat capacity and the diffusivity too are the vibrations' alone.", "The supercells' electrons are smeared by 0.2 eV, which weakens any anomaly that comes from the Fermi surface.", "Wavevectors q are in the reciprocal axes of the conventional cell."], "caution": "The crystal's structure or ground state is in some doubt; see the notes after the results.", "structure": {"cell": {"a": 3.464}, "sites": [["Ni", "3c", 0, 0.5, 0.5], ["Si", "1a", 0, 0, 0]], "relaxed_in": "r²SCAN", "starting_structure": "a calculated one from the Materials Project"}, "values": {"conductivity_W_per_m_K": 12, "isotopically_pure_conductivity_W_per_m_K": 12, "conductivity_in_100_nm_grains_W_per_m_K": 8.4, "lattice_thermal_diffusivity_mm2_per_s": 3.2, "isochoric_heat_capacity_MJ_per_m3_K": 3.57, "heat_carriers": {"median_free_path_nm": 18, "median_speed_km_per_s": 3.2, "median_lifetime_ps": 3.9, "percent_of_heat_capacity_that_carries_half_the_heat": 2.0}, "frequency_below_which_heat_is_carried_cm-1": {"50%": 109, "90%": 235}, "percent_of_heat_by_frequency_cm-1": {"0 to 50": 21, "50 to 100": 26, "100 to 150": 23, "150 to 200": 14, "200 to 250": 11, "250 to 300": 5, "over 300": 1}, "percent_of_heat_by_branch": {"1": 24, "2": 21, "3": 35, "4": 3, "5": 1, "6": 5, "7 to 12": 11}, "modes_that_carry_the_most_heat": [{"branch": 3, "at": "q = (1/15, 0, 0)", "equivalent_wavevectors": 6, "frequency_cm-1": 43, "speed_km_per_s": 6.6, "lifetime_ps": 72, "percent_of_heat": 9.0}, {"branch": 1, "at": "q = (1/15, 1/15, 0)", "equivalent_wavevectors": 12, "frequency_cm-1": 30, "speed_km_per_s": 3.2, "lifetime_ps": 94, "percent_of_heat": 4.8}, {"branch": 3, "at": "q = (1/15, 1/15, 0)", "equivalent_wavevectors": 12, "frequency_cm-1": 64, "speed_km_per_s": 6.8, "lifetime_ps": 16, "percent_of_heat": 3.8}, {"branch": 3, "at": "q = (2/15, 1/15, 0)", "equivalent_wavevectors": 24, "frequency_cm-1": 97, "speed_km_per_s": 6.3, "lifetime_ps": 8.0, "percent_of_heat": 2.5}, {"branch": 1, "at": "q = (1/15, 0, 0)", "equivalent_wavevectors": 6, "frequency_cm-1": 27, "speed_km_per_s": 4.2, "lifetime_ps": 35, "percent_of_heat": 1.8}, {"branch": 2, "at": "q = (1/15, 0, 0)", "equivalent_wavevectors": 6, "frequency_cm-1": 27, "speed_km_per_s": 4.2, "lifetime_ps": 35, "percent_of_heat": 1.8}, {"branch": 1, "at": "q = (2/15, 1/15, 0)", "equivalent_wavevectors": 24, "frequency_cm-1": 51, "speed_km_per_s": 3.8, "lifetime_ps": 15, "percent_of_heat": 1.7}, {"branch": 2, "at": "q = (1/15, 1/15, 0)", "equivalent_wavevectors": 12, "frequency_cm-1": 38, "speed_km_per_s": 4.2, "lifetime_ps": 19, "percent_of_heat": 1.6}], "heat_capacity_weighted_anharmonic_linewidth_percent_of_frequency": 2.0, "cubic_forces_at_classical_thermal_displacements_percent_of_harmonic": 15, "four_phonon_percent_of_heat_carrying_phonons_scattering": 6, "tunnelling_percent_of_conductivity": 3}, "measured": ["Measured: thermal conductivity 18.2 W/(m K) (293 K)."], "ground_state": {"method": "r²SCAN", "program": "dft", "energy_above_hull_meV_per_atom": 0, "magnetic_order": "none"}, "notes_on_the_results": {"notes": ["The conductivity would be 7% higher without four-phonon scattering, and 1% lower in the relaxation-time approximation.", "Our own correction for the longest sound waves, which phono3py's mesh samples poorly, gives 10% of the conductivity.", "A separate calculation of its harmonic spectrum, by frozen waves, found no imaginary mode at its own wavevectors.", "The remaining notes are on the crystal's structure and ground state.", "Learned potentials relaxed some other structures of this formula and put them higher, and DFT didn't calculate them, so one may still be lower."]}, "run_times": {"this_property": ["Drawing of randomly displaced supercells: 1 s on 4 vCPUs (Intel Xeon).", "r²SCAN single point, 68 runs: from 18 s (24 atoms, 60 k-points) to 3.5 min (32 atoms, 150 k-points) on 16 vCPUs, summing to 68 min.", "r²SCAN single point, 8 runs (16 atoms): from 34 s (4×4×4 k-mesh) to 1.9 min (112 k-points) on 4 vCPUs, summing to 12 min.", "phono3py and FourPhonon, phonon Boltzmann transport with three-phonon scattering and randomly sampled four-phonon processes, after a fit of force constants to given forces (4 atoms, 3,375 three-phonon q-points): 92 s on 16 vCPUs (AMD EPYC).", "Together these used 19 vCPU-hours."]}}